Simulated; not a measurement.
{"subject": "Diffusion of one Al adatom at a B step (with a triangular microfacet) of Re(0001)", "series": ["Adatoms at a B step (with a triangular microfacet) of Re(0001), in which the adatom changes", "Al adatoms at a B step (with a triangular microfacet) of metals' close-packed faces, in which the substrate's metal changes"], "substrate": "The cell has Re₁₀₈ and one adatom, in 8.25 × 19.58 Å at 90°, and is 25.1 Å high. It was cut from the hcp crystal (a = 2.752 Å in r²SCAN+rVV10, and r²SCAN+rVV10's c/a of 1.618), with close-packed rows along x, and its lowest 54 atoms are held. The slab is the vicinal (1 0 -1 8) face, whose straight steps have no kinks and lie only four or five rows apart. The clean slab was relaxed in each semilocal method, also from one random shake, which found nothing lower by over 0.02 eV. No other reconstruction was tried, whatever the real face does.", "method": {"r²SCAN+rVV10": "Plane-wave PAW in the DFT code, with a cutoff of 450 eV (the middle of a smooth one), 4 × 2 k-points shifted off Γ, Gaussian smearing of 0.15 eV extrapolated to zero, and a dipole correction. Sites and saddles were run without spin, unless a test of each found a lower magnetic state. Each site and saddle is converged to 0.03 eV/Å on DFT's own forces, and each saddle's DFT curvature along its path is negative or nearly zero, unless a doubt says otherwise. Forces had an SCF tolerance of 1e-6 eV an atom, which is looser than the default. Each energy had the default, and the program's search for lower electronic states.", "PBEsol": "Converged in the same way at its own lattice constant (-0.0%), with a cutoff of 420 eV. Its points began at r²SCAN+rVV10's, and it had no search of its own for other sites or paths.", "RPBE": "Converged in the same way at its own lattice constant (+1.2%), with a cutoff of 420 eV. Its points began at r²SCAN+rVV10's, and it had no search of its own for other sites or paths.", "search": "The learned potential PET-MAD-S v1.6.0, corrected to this case's 43 r²SCAN+rVV10 points, proposed the structures. From 17 unlike places it found 6 sites and traced 4 paths between sites, and 2 exchanges with one surface atom, of which DFT followed the lowest if it came within about 0.6 eV of the hops. Every energy here is DFT's, but which sites a saddle joins, and the stability of each point in other directions, rest on that corrected potential.", "left_out": "The energies have no zero-point or thermal part, and no spin–orbit coupling. The cell is neutral, and the surface has no defects but those named."}, "known_errors": ["Against 5 measured barriers along steps, r²SCAN+rVV10's median error is 35% (0.27 eV), and against 10 measured Ehrlich–Schwoebel barriers it is 0.15 eV (120% of their mean size), with 0.68 eV the worst. PBEsol's are 39% and 136%, and RPBE's 30% and 98%. Always guessing the median measured value would err by 18% and 0.05 eV (44%), so both miss our marks. It was noticed afterwards that one measured descent probably counts from a trap at the step's brink. Counted so, r²SCAN+rVV10's median error falls to 0.10 eV (85%), which still misses. Real steps have kinks, at which descent can be easier. On flat faces, mostly of metals, r²SCAN+rVV10's barriers have a median error of 26% against 87 measurements, which misses our mark of 20%.", "Against 26 measured adsorption energies of metal atoms, nearly all on metals, r²SCAN+rVV10's median error is 26% (0.53 eV; always guessing the measured median gives 15%), and it binds too strongly in 21. That misses our mark of 10%.", "A harder search from other starts, begun on another potential, was made for 7 random cases of this sort (1 slower one had not ended, and may do worse). It changed none of 27 barriers by over 0.03 eV, and 1 more had a value in only one of the searches. Rearranged structures are only met by chance, and it met one over 0.1 eV below the usual search's lowest in none of those cases.", "In 4 random cases at steps, one more layer with a finer k-mesh and more vacuum changed barriers by a mean of 0.02 eV (4% of their mean size) and at most 0.05 eV, and adsorption energies by a mean of 0.01 eV (1% or less of their mean size) and at most 0.01 eV. It changed one case's Ehrlich–Schwoebel barriers by more, from +0.09 to -0.06 eV by a hop, and from -0.07 to -0.16 by exchange. Wider terraces weren't tried. "], "meanings": "An adsorption energy is from the clean slab and the free atom, and is negative where the atom binds. The terrace's hop runs along the step, between the first and second rows behind the edge's own. A barrier for descending counts from the lowest site at the brink, or from the terrace's if the brink has none. An Ehrlich–Schwoebel barrier is the descent's saddle less that of the terrace's hop. In an exchange the adatom takes the place of an atom of the edge, and pushes it out to the step's foot. Exchange on the terrace and along the foot isn't covered, though on some (100) faces it is the terrace's easier move.", "energies_eV": {"barrier for hopping on the terrace": {"r²SCAN+rVV10": 0.261, "PBEsol": 0.214, "RPBE": 0.217}, "barrier for hopping along the step's foot": {"r²SCAN+rVV10": 0.371, "PBEsol": 0.346, "RPBE": 0.321}, "barrier for descending by a hop": {"r²SCAN+rVV10": 0.5, "PBEsol": 0.486, "RPBE": 0.416}, "Ehrlich–Schwoebel barrier, by a hop": {"RPBE": 0.317}, "barrier for descending by exchange": {"r²SCAN+rVV10": 0.9, "PBEsol": 0.974, "RPBE": 0.896}, "Ehrlich–Schwoebel barrier, by exchange": {"RPBE": 0.797}, "energy at the step's foot, from the terrace": {"RPBE": -0.583}, "adsorption energy at the step's foot": {"r²SCAN+rVV10": -4.747, "PBEsol": -4.791, "RPBE": -3.967}}, "agreement_between_methods": ["The barrier for hopping along the step's foot spans 0.050 eV among these 3 methods, or 14% of their mean size.", "The adsorption energy at the step's foot spans 0.824 eV among these 3 methods, or 18% of their mean size.", "Of descent by a hop and descent by exchange, descent by a hop is lower in r²SCAN+rVV10, PBEsol and RPBE.", "They agree on the sign of each energy that more than one of them gives."], "rates_per_second": {"about": "At 25, 100, 250 and 400 °C, for crossing one copy of that saddle from the site that its barrier counts from, by transition-state theory with no tunnelling or recrossing. Every method takes r²SCAN+rVV10's prefactors, which treat the adatom alone, on a held slab, as a quantum harmonic oscillator. The prefactors haven't been checked against measurements, and an error of 0.1 eV in a barrier changes a rate 49-fold at 25 °C and 5.6-fold at 400 °C.", "hopping on the terrace": {"prefactor": "4.0e12, 4.0e12, 4.0e12, 3.9e12 (from vibrations of 3.7, 5.4 and 9.3 THz at the site, and 5.2 and 8.9 THz across the saddle)", "r²SCAN+rVV10": "1.6e8, 1.2e9, 1.2e10, 4.4e10", "PBEsol": "9.7e8, 5.1e9, 3.4e10, 9.9e10", "RPBE": "8.6e8, 4.7e9, 3.2e10, 9.4e10", "fastest_over_slowest": "6.2, 4.3, 2.8, 2.2"}, "hopping along the step's foot": {"prefactor": "3.7e12, 3.7e12, 3.7e12, 3.7e12 (from vibrations of 4.4, 7.4 and 8.4 THz at the site, and 7.6 and 9.6 THz across the saddle)", "r²SCAN+rVV10": "2.0e6, 3.6e7, 9.9e8, 6.2e9", "PBEsol": "5.3e6, 7.9e7, 1.7e9, 9.6e9", "RPBE": "1.4e7, 1.7e8, 3.0e9, 1.5e10", "fastest_over_slowest": "7, 4.7, 3, 2.4"}, "descending by a hop": {"prefactor": "4.4e12, 4.4e12, 4.4e12, 4.3e12 (from vibrations of 4.3, 4.9 and 9.2 THz at the site, and 5.4 and 8.3 THz across the saddle)", "r²SCAN+rVV10": "1.6e4, 7.8e5, 6.6e7, 7.8e8", "PBEsol": "2.7e4, 1.2e6, 9.1e7, 1.0e9", "RPBE": "4.1e5, 1.1e7, 4.3e8, 3.3e9", "fastest_over_slowest": "26, 14, 6.4, 4.3"}, "descending by exchange": {"prefactor": "4.0e12, 4.0e12, 4.0e12, 3.9e12 (assumed to be that for hopping on the terrace, so these rates may be tenfold off or more)", "r²SCAN+rVV10": "2.5e-3, 2.8e0, 8.4e3, 7.2e5", "PBEsol": "1.4e-4, 2.8e-1, 1.6e3, 2.0e5", "RPBE": "2.9e-3, 3.2e0, 9.2e3, 7.7e5", "fastest_over_slowest": "21, 11, 5.6, 3.8"}}, "sites_and_saddles_in_r²SCAN+rVV10": {"terrace site": {"nearest_neighbours_A": "2 Re at 2.53, 1 Re at 2.64", "distance_beyond_the_edge's_row_A": -2.94, "height_over_the_edge's_row_A": 2.07, "most_displaced_atom_of_the_slab": "Re, by 0.10 Å", "adatom's_Bader_charge_e": 1.04, "adatom's_Hirshfeld_moment_muB": 0.0, "change_in_the_work_function_eV": -0.2, "atoms_around_the_adatom_A": "Al 0.00 0.00 0.00; Re 1.45 1.11 -1.75; Re -1.45 1.11 -1.75; Re 0.00 -1.27 -2.32; Re 0.00 3.31 -1.37; Re -2.74 -1.20 -2.37; Re 2.74 -1.20 -2.37"}, "saddle on the terrace": {"energy_over_the_terrace_site_eV": 0.261, "nearest_neighbours_A": "1 Re at 2.51, 1 Re at 2.53, 1 Re at 2.75", "distance_beyond_the_edge's_row_A": -3.7, "height_over_the_edge's_row_A": 2.08, "most_displaced_atom_of_the_slab": "Re, by 0.11 Å", "adatom's_Bader_charge_e": 0.99, "adatom's_Hirshfeld_moment_muB": 0.0, "change_in_the_work_function_eV": -0.19, "adatom's_rough_share_of_the_motion_along_the_path": 0.92, "atoms_around_the_adatom_A": "Al 0.00 0.00 0.00; Re -0.28 1.91 -1.61; Re 1.18 -0.52 -2.18; Re -1.63 -0.48 -2.16; Re 2.48 1.81 -1.62; Re -2.99 1.83 -1.64; Re -0.23 -2.77 -2.72; Re -0.23 0.78 -4.00"}, "site at the brink": {"energy_over_the_terrace_site_eV": 0.145, "nearest_neighbours_A": "1 Re at 2.55, 2 Re at 2.57", "distance_beyond_the_edge's_row_A": -0.68, "height_over_the_edge's_row_A": 1.99, "most_displaced_atom_of_the_slab": "Re, by 0.12 Å", "adatom's_Bader_charge_e": 0.99, "adatom's_Hirshfeld_moment_muB": 0.0, "change_in_the_work_function_eV": -0.14, "atoms_around_the_adatom_A": "Al 0.00 0.00 0.00; Re 0.00 -1.23 -2.23; Re 1.48 1.17 -1.76; Re -1.48 1.17 -1.76; Re 2.73 -1.11 -2.24; Re -2.73 -1.11 -2.24"}, "saddle of the descent by a hop": {"energy_over_the_terrace_site_eV": 0.645, "nearest_neighbours_A": "2 Re at 2.54", "distance_beyond_the_edge's_row_A": 0.94, "height_over_the_edge's_row_A": 1.92, "most_displaced_atom_of_the_slab": "Re, by 0.07 Å", "adatom's_Bader_charge_e": 0.87, "adatom's_Hirshfeld_moment_muB": 0.0, "change_in_the_work_function_eV": -0.09, "adatom's_rough_share_of_the_motion_along_the_path": 0.99, "atoms_around_the_adatom_A": "Al 0.00 0.00 0.00; Re 1.44 -0.48 -2.04; Re -1.43 -0.48 -2.05; Re 0.01 -2.69 -2.53; Re 0.01 0.91 -3.74; Re -4.13 -0.46 -2.06; Re -2.74 -2.72 -2.57; Re 2.75 -2.72 -2.57"}, "saddle of the descent by exchange": {"energy_over_the_terrace_site_eV": 1.044, "nearest_neighbours_A": "2 Re at 2.52, 1 Re at 2.73, 1 Re at 2.91", "distance_beyond_the_edge's_row_A": -0.67, "height_over_the_edge's_row_A": 1.61, "most_displaced_atom_of_the_slab": "Re, by 1.01 Å, with its neighbours 1 Re at 2.38, 1 Re at 2.44, 1 Al at 2.52, 1 Re at 2.83 Å", "adatom's_Bader_charge_e": 1.05, "adatom's_Hirshfeld_moment_muB": 0.0, "change_in_the_work_function_eV": -0.1, "adatom's_rough_share_of_the_motion_along_the_path": 0.21, "atoms_around_the_adatom_A": "Al 0.00 0.00 0.00; Re 1.05 -1.35 -1.85; Re -0.53 2.02 -1.41; Re -1.65 -1.18 -1.83; Re 2.39 0.95 -1.36; Re -3.17 0.99 -1.37; Re -0.38 0.11 -3.70; Re 1.06 2.43 -3.22"}, "site at the step's foot": {"nearest_neighbours_A": "1 Re at 2.61, 2 Re at 2.68, 2 Re at 2.72", "distance_beyond_the_edge's_row_A": 2.33, "height_over_the_edge's_row_A": -0.02, "most_displaced_atom_of_the_slab": "Re, by 0.24 Å", "adatom's_Hirshfeld_moment_muB": 0.0, "change_in_the_work_function_eV": -0.01, "atoms_around_the_adatom_A": "Al 0.00 0.00 0.00; Re 0.00 -0.90 -2.45; Re 1.43 -2.22 -0.49; Re -1.43 -2.22 -0.49; Re -1.40 1.47 -1.81; Re 1.40 1.47 -1.81; Re -2.74 -0.89 -2.20; Re 2.74 -0.89 -2.20; Re 0.00 3.77 -1.36"}, "saddle along the step's foot": {"energy_over_the_terrace_site_eV": -0.296, "nearest_neighbours_A": "1 Re at 2.48, 1 Re at 2.49, 2 Re at 2.83", "distance_beyond_the_edge's_row_A": 2.34, "height_over_the_edge's_row_A": 0.08, "most_displaced_atom_of_the_slab": "Re, by 0.20 Å", "adatom's_Bader_charge_e": 1.27, "adatom's_Hirshfeld_moment_muB": 0.0, "change_in_the_work_function_eV": -0.01, "adatom's_rough_share_of_the_motion_along_the_path": 0.87, "atoms_around_the_adatom_A": "Al 0.00 0.00 0.00; Re 0.00 -2.43 -0.50; Re 0.00 1.56 -1.94; Re -1.37 -0.86 -2.32; Re 1.37 -0.86 -2.32; Re -2.72 -2.27 -0.61; Re 2.73 -2.27 -0.61; Re -2.74 1.48 -1.99; Re 2.74 1.48 -1.99"}}, "clean_surface": {"work_function_eV": {"r²SCAN+rVV10": 4.77, "PBEsol": 4.76, "RPBE": 4.51}}, "free_atom": {"moment_muB": {"r²SCAN+rVV10": 1.0, "PBEsol": 1.0, "RPBE": 1.0}}, "run_times": ["r²SCAN+rVV10 relaxation of a bulk metal in the DFT code (2 atoms): 15 s on 8 vCPUs (AMD EPYC).", "r²SCAN+rVV10 relaxation of a clean slab (108 atoms): 2,513 s on 16 vCPUs (AMD EPYC 9755).", "search for sites and paths on the learned potential PET-MAD-S v1.6.0 (109 atoms): 359 s on 8 vCPUs (AMD EPYC).", "r²SCAN+rVV10 single points that steer the search in the DFT code, 3 runs (109 atoms): 22 to 27 s each on one H100.", "search for sites and paths on the learned potential PET-MAD-S v1.6.0, corrected to the DFT points so far, 3 runs (109 atoms): 234 to 422 s each on 8 vCPUs (AMD EPYC, Intel Xeon).", "r²SCAN+rVV10 points that settle a minimum, and its search for lower states, in the DFT code, 4 runs (109 atoms): 60 to 134 s each on one H100.", "r²SCAN+rVV10 points that settle a saddle, and its search for lower states, in the DFT code, 4 runs (109 atoms): 71 to 89 s each on one H100.", "r²SCAN+rVV10 single point of a clean slab, with the search for lower states, in the DFT code (108 atoms): 2,092 s on 16 vCPUs (AMD EPYC 9755).", "r²SCAN+rVV10 states of a free atom in the DFT code (1 atoms): 222 s on 8 vCPUs (AMD EPYC).", "r²SCAN+rVV10 single points for the adatom's vibrations in the DFT code, 6 runs (109 atoms): 29 to 44 s each on one H100.", "PBEsol relaxation of a bulk metal in the DFT code (2 atoms): 9 s on 8 vCPUs (AMD EPYC).", "PBEsol relaxation of a clean slab, 2 runs (108 atoms): 116 to 790 s each on 16 vCPUs (AMD EPYC, AMD EPYC 9755).", "PBEsol single point of a clean slab, with the search for lower states, in the DFT code (108 atoms): 512 s on 16 vCPUs (AMD EPYC).", "PBEsol states of a free atom in the DFT code (1 atoms): 65 s on 8 vCPUs (AMD EPYC).", "PBEsol points that settle a minimum, and its search for lower states, in the DFT code, 3 runs (109 atoms): 36 to 41 s each on one H100.", "PBEsol points that settle a saddle, and its search for lower states, in the DFT code, 4 runs (109 atoms): 46 to 84 s each on one H100.", "RPBE relaxation of a bulk metal in the DFT code (2 atoms): 8 s on 8 vCPUs (AMD EPYC).", "RPBE relaxation of a clean slab, 2 runs (108 atoms): 121 to 845 s each on 16 vCPUs (AMD EPYC, AMD EPYC 9755).", "RPBE single point of a clean slab, with the search for lower states, in the DFT code (108 atoms): 647 s on 16 vCPUs (AMD EPYC).", "RPBE states of a free atom in the DFT code (1 atoms): 41 s on 8 vCPUs (AMD EPYC).", "RPBE points that settle a minimum, and its search for lower states, in the DFT code, 3 runs (109 atoms): 36 to 39 s each on one H100.", "RPBE points that settle a saddle, and its search for lower states, in the DFT code, 4 runs (109 atoms): 51 to 89 s each on one H100."]}